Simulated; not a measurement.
{"material": "amorphous Ge₁₂Se₅₄S₃₄", "family": "selector and phase-change alloys", "design": {"base": "Se", "second": "S", "second_percent": 34, "third": "Ge", "third_percent": 12, "fourth": null, "fourth_percent": 0}, "nominal_atomic_percent": {"Ge": 12.0, "S": 34.0, "Se": 54.0}, "method": "A learned potential (a NEP) cooled 6 melts of about 100 atoms (starting temperature 1200 K) at 0.7 K/ps, under 0.3 GPa, and another, PET-MAD, annealed them. r²SCAN+rVV10 then relaxed each glass's atoms and volume at 0 K. The melts were cooled under a load, which was chosen to bring six trial glasses near their measured densities. So fast a quench leaves more disorder than a real glass has, and the composition may really crystallise or unmix. VASP then calculated the cells in r²SCAN+rVV10 at one k-point, without spin. A cell counts as relaxed if no force is over 0.15 eV/Å. A learned potential proposes how the ions follow a strain or a field, and directions in which it slides are pinned. That can leave one cell's modulus a fifth too high. The moduli are Voigt's averages, an upper bound. Neighbours are counted within 0.4 Å of the sum of their covalent radii but not across four-membered rings, and their means are over the atoms. The mean bond length averages each kind of bond's median. The formation energy is from the elements' crystals and molecules, whose runs had their own cutoff and k-meshes, with no correction. The electrons' responses are plain r²SCAN's. The spectrum is of independent electrons on a finer mesh, with the empty bands raised by HSE06's shift. Tauc's line is fitted where α is 100,000 to 400,000 per cm. The index is at 1550 nm, from that spectrum alone. The index leaves out the defects' absorption, below the Tauc gap or under 0.25 eV in r²SCAN. A nearly gapless cell's index can be a fifth from the others'.", "check_against_measurements": {"summary": "Against measurements on chalcogenide films and glasses, this method's mean error, and its root-mean-square error in a change, were: density 3% low and 4% (32 cases, and 1 with no value); Young's modulus 14% low and 20% (32 cases); index 7% high and 11% (18 cases); dielectric constant κ 4% high and 24% (8 cases, and 2 with no value); Tauc gap 22% low and 29% (27 cases). Over amorphous materials of all sorts, they were 1% high and 2% for 50 bond lengths, and 1% high and 13% for 53 coordination numbers. Between like materials the Tauc gap did no better than predicting no change. There were too few cases to judge dielectric constant κ. No formation energy or thermal conductivity was compared.", "properties": {"density": {"bar": "met", "least_change_taken_as_resolved": "10%"}, "Young's modulus": {"bar": "missed, with an error in a change of 20%, against a bar of 13% and 44% for predicting no change", "least_change_taken_as_resolved": "22%"}, "refractive index": {"bar": "missed, with an error in a change of 11%, against a bar of 3.5% and 22% for predicting no change", "least_change_taken_as_resolved": "13%"}, "mean bond length": {"bar": "missed, with an error in a change of 2.7% among films, against a bar of 2% and 22% for predicting no change", "least_change_taken_as_resolved": "4%"}, "mean coordination number": {"bar": "missed, with an error in a change of 13% (15% among films), against a bar of 10% and 69% for predicting no change", "least_change_taken_as_resolved": "17%"}}, "failed": {"Tauc gap, between like materials": "an error in a change of 29%, against a bar of 9% and 24% for predicting no change"}}, "remarks": ["Tauc's line is fitted to the cells' mean r²SCAN spectrum of independent electrons, raised by that much, where α is 100,000 to 400,000 cm⁻¹."], "density_g_per_cm3": {"mean": 3.528, "standard_error": 0.022, "cells": 6}, "youngs_modulus_gpa": {"mean": 11.184, "standard_error": 0.844, "cells": 6}, "refractive_index": {"mean": 2.367, "standard_error": 0.011, "cells": 4}, "static_dielectric_constant": {"mean": 6.781, "standard_error": 0.078, "cells": 4}, "tauc_gap_ev": {"mean": 1.773, "standard_error": 0.018, "cells": 4}, "mean_coordination": {"mean": 2.24, "standard_error": 0.0, "cells": 6}, "mean_bond_length_angstrom": {"mean": 2.282, "standard_error": 0.001, "cells": 6}, "formation_energy_ev_per_atom": {"mean": -0.024, "standard_error": 0.004, "cells": 6}, "reuss_lower_bound_on_youngs_modulus_gpa": 9.009, "neighbours": {"Ge": {"S": {"number": 2.153, "median_distance_angstrom": 2.246}, "Se": {"number": 1.847, "median_distance_angstrom": 2.388}}, "S": {"Ge": {"number": 0.76, "median_distance_angstrom": 2.246}, "S": {"number": 0.382, "median_distance_angstrom": 2.049}, "Se": {"number": 0.858, "median_distance_angstrom": 2.214}}, "Se": {"Ge": {"number": 0.41, "median_distance_angstrom": 2.388}, "S": {"number": 0.54, "median_distance_angstrom": 2.214}, "Se": {"number": 1.049, "median_distance_angstrom": 2.356}}}, "spectrum": {"note": "Near and below the gap it includes the defect states that so fast a quench leaves.", "photon_energy_ev": [0.8, 1.3, 1.8, 2.3, 2.8, 3.3, 3.8, 4.3, 4.8], "epsilon_2": [0.0, 0.0, 0.002, 0.597, 2.97, 4.777, 5.635, 6.119, 5.686]}, "notes_on_the_results": {"remarks": ["HSE06's highest filled and lowest empty levels at Γ, which may be a defect's, lie 2.09, 1.95, 2.33, 2.10 eV apart in the cells. It puts the six levels on each side of the gap 0.68 eV further apart, on average, than r²SCAN does.", "The cells' own indices are 2.391, 2.368, 2.337, 2.372, and those cells' mean density is 3.543 g/cm³."]}, "run_times": ["melt and quench on a learned NEP in LAMMPS, and an anneal on PET-MAD-S 1.6, 6 runs (100 atoms): 804 to 1,977 s each on 4 vCPUs (AMD EPYC, Intel Xeon).", "r²SCAN+rVV10 relaxation in VASP, 6 runs (100 atoms): 494 to 1,966 s each on 16 vCPUs (AMD EPYC).", "r²SCAN response to a field in VASP, 4 runs (100 atoms): 2,122 to 2,776 s each on 16 vCPUs (AMD EPYC).", "r²SCAN+rVV10 force constants in VASP, 4 runs (100 atoms): 624 to 1,417 s each on 16 vCPUs (AMD EPYC).", "r²SCAN+rVV10 elastic constants in VASP, 6 runs (100 atoms): 657 to 1,841 s each on 16 vCPUs (AMD EPYC, Intel Xeon).", "HSE06 levels in VASP, 4 runs (100 atoms): 170 to 257 s each on 16 vCPUs (AMD EPYC).", "r²SCAN optical spectrum in VASP, 4 runs (100 atoms): 468 to 1,363 s each on 16 vCPUs (AMD EPYC, Intel Xeon)."]}